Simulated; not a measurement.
{"formula": "In2AlAs3", "space_group": "I-4m2", "property": "point defect", "of": {"defect": "interstitial In"}, "method": {"name": "HSE06 supercell at one k-point, with the atoms held where r²SCAN+rVV10 left them after a search in PBEsol, and corrected for its size", "program": "VASP 6.6.1, with our DFT code for the band gap and the permittivities, and pydefect 0.10.1 for the correction"}, "notes": ["Charges from +3 to −3 were calculated, in a supercell of 54 atoms whose images lie 12.6 Å apart. There, at one mean-value k-point, away from Γ, VASP relaxed 18 defect structures with PBEsol, and then, with r²SCAN+rVV10, the best at each charge that the defect held. A relaxation stops, often at its first step in the second functional, once it is predicted to gain under 4 meV more in the first or 8 meV in the second, and that gain is counted. One that runs out of steps may have up to 50 meV left. The size correction (after Kumagai and Oba) uses a static permittivity of 12.9 to 13.2 by axis.", "Each charge's spin was chosen at a k-point that splits degenerate levels, and in PBEsol unless another came close there, so a higher one may be the true one. Only its likeliest places were calculated, so a lower one may have been missed. Only the nearest neighbours are listed, so longer bonds may be left out.", "A shallow level's depth isn't the hybrid's own, since the model takes its mass and permittivity from the study in r²SCAN."], "caution": "Some of these results are doubtful; see the notes after them.", "structure": {"cell": {"a": 4.196, "c": 17.837}, "sites": [["In", "4e", 0, 0, 0.3374], ["Al", "2a", 0, 0, 0], ["As", "2c", 0, 0.5, 0.25], ["As", "4f", 0, 0.5, 0.5742]], "relaxed_in": "r²SCAN+rVV10", "starting_structure": "a calculated one, made by putting other elements into a structure from the Materials Project or the Crystallography Open Database and relaxing it with the learned potential PET-OMat"}, "values": {"host_band_gap_eV": 1.12}, "ground_state": {"method": "r²SCAN+rVV10", "program": "our DFT code", "energy_above_hull_meV_per_atom": 13, "magnetic_order": "none"}, "notes_on_the_results": {"notes": ["VASP then ran HSE06 on four of the defect's structures and on the perfect cell, with the atoms held. Those are the states that were stable in r²SCAN or might become so, and the hybrid hasn't tested any other charge. The valence-band top is the perfect cell's highest level, moved by r²SCAN's step from its k-point to the true top, and the gap of 1.1 eV is HSE06's by our DFT code.", "As the Fermi level rises through the gap, the defect's charge goes from +3 to +2, then +1, then 0. (+3/+2) lies 0.18 eV above the valence-band top and 0.95 eV below the conduction-band bottom. (+2/+1) lies 0.59 eV above the valence-band top and 0.53 eV below the conduction-band bottom. (+1/0) is shallow: no deeper state of its electron was found, and a hydrogen-like model with a calculated band mass of 0.082 free-electron masses binds it by under 0.01 eV. No negative state was found to be stable in the gap.", "Counting from the valence-band top, the study from r²SCAN+rVV10's energies, in the same gap, has (+3/+2) at 0.02 eV; (+2/+1) at 0.48 eV; (+1/0) shallow, under 0.01 eV from the conduction-band bottom by a hydrogen-like model.", "At a charge of +3, it has 4 As at 2.59 Å, 4 Al at 3.09 to 3.13 Å and 2 In at 3.12 Å. At a charge of +2, with one unpaired electron and 36% of the atoms' spin on one In, it has 4 As at 2.67 to 2.74 Å, 1 Al at 3.06 Å and 5 In at 3.12 to 3.17 Å. At a charge of +1, it has 4 As at 2.71 to 2.82 Å, 1 Al at 2.94 Å and 5 In at 3.02 to 3.17 Å.", "That near the valence-band top, and at so high a charge, (+3/+2) may not lie in the gap at all, given the error of the correction for the cell's size.", "The remaining notes are on the crystal's structure and ground state.", "At its size, the gap in r²SCAN+rVV10 is typically 20 to 40% too narrow, by our tests, and can be under half the real one."], "on_the_method": {"known_error": "This sort of defect wasn't checked systematically, but donors' levels deeper than 0.1 eV were 0.3 eV from measured ones on average, and anion vacancies' 0.5 eV."}}, "run_times": {"this_property": ["Our DFT code, r²SCAN single point, 2 runs (6 atoms): 9 s (243 k-points) and 10 s (64 k-points) on 4 vCPUs (AMD EPYC).", "Our DFT code, r²SCAN single point with band energies, 2 runs (6 atoms, 144 k-points): 7 s (bands at 3 k-points) and 16 s (bands at 87 k-points) on 4 vCPUs (AMD EPYC).", "Our DFT code, HSE06 single point (6 atoms, 147 k-points): 22 s on 16 vCPUs (AMD EPYC 9R45).", "Our DFT code, r²SCAN single point with band energies (6 atoms, 147 k-points, bands at 4 k-points): 6 s on 4 vCPUs (AMD EPYC 9R45).", "Our DFT code, r²SCAN DFPT Γ-point phonons, permittivity and Born charges with their ground state (6 atoms, 144 k-points, 576-point k-mesh for the density and further k-points of its own for the field's response): 3.1 min on 4 vCPUs (Intel Xeon 6975P-C).", "pydefect, finite-size charge corrections, 30 runs: 1 to 4 s each on 4 vCPUs, summing to 85 s.", "Its runs, timed or not, include those on the perfect crystal, and the semilocal search for the defect's structures."]}}